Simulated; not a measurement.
{"formula": "Ca5Ir", "space_group": "Pnma", "property": "pair of antisites", "of": {"defect": "Ca and Ir on each other's sites", "charge": 0}, "method": {"name": "r²SCAN supercell, relaxed in a fixed cell", "program": "dft", "known_error": "It wasn't checked against measurement; in our tests larger cells changed it by up to 0.52 eV, and may change it by more where the two atoms aren't neighbours or leave their sites."}, "notes": ["An element's sites are numbered in the order in which the structure lists them.", "The values leave out spin–orbit coupling."], "structure": {"cell": {"a": 7.621, "b": 15.756, "c": 6.798}, "sites": [["Ca", "4c", 0.091, 0.25, 0.1561], ["Ca", "8d", 0.034, 0.6463, 0.3215], ["Ca", "8d", 0.1943, 0.5667, 0.8586], ["Ir", "4c", 0.2602, 0.25, 0.5341]], "relaxed_in": "r²SCAN", "starting_structure": "a calculated one from the Materials Project"}, "values": {"energy_to_exchange_two_nearby_atoms_eV": null}, "ground_state": {"method": "r²SCAN", "program": "dft", "energy_above_hull_meV_per_atom": 0, "magnetic_order": "none"}, "notes_on_the_results": {"notes": ["Its energy isn't settled. Of the 28 atoms over 5.2 Å away, it moves 2 by more than the 0.5 Å that is allowed. The largest such move is Ca's 0.85 Å, so the supercell may be too small for it, or the crystal unstable. In a supercell of 48 atoms that repeats every 10.2 Å, the calculation gave 3.69 eV for the exchange of Ca3–Ir (3.14 Å). A lone swap's energy in this crystal may be very different, so nothing here counts as a value. A learned potential (PET-OMat) gave DFT its first guess. Ca2–Ir (2.99 Å), Ca2–Ir (2.94 Å), Ca1–Ir (2.83 Å), Ca1–Ir (2.88 Å), Ca2–Ir (5.71 Å), Ca2–Ir (5.35 Å) and Ca1–Ir (4.42 Å) don't count, since on relaxing one of the two atoms goes back to its own site, or to another site of its element, or a like atom takes the site that it left. But the exchange of Ca2–Ir (2.99 Å) then leaves another defect, with an atom of Ir 3.9 Å from the nearest Ir site. That takes only about 0.8 eV, on the relaxation's k-points and with no further check, so the crystal may disorder more easily than its swap suggests."]}, "run_times": {"this_property": ["The learned potential PET-OMat, relaxations of a supercell with an antisite pair, 2 runs (48 atoms): 55 s (5 defect positions) and 2.8 min (3 defect positions) on 16 vCPUs (AMD EPYC).", "r²SCAN relaxation in a fixed cell, 9 runs (48 atoms, 16 k-points): from 98 s (5 steps) to 14 min (26 steps) on 16 vCPUs, summing to 64 min.", "r²SCAN single point, 18 runs: from 44 s (24 atoms, 192 k-points) to 17 min (48 atoms, 16 k-points, spin-polarised) on 16 vCPUs, summing to 2.3 h.", "r²SCAN single point (24 atoms, 32 k-points): 66 s on 4 vCPUs (Intel Xeon).", "Together these used 55 vCPU-hours.", "Its runs, timed or not, include those on the perfect crystal."]}}